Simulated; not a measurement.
{"formula": "MnFe6Al3", "space_group": "P2_1/m", "property": "Bader charges", "method": {"name": "r²SCAN, with Bader's analysis of the density", "program": "our DFT code", "known_error": "In our tests on over 100 crystals, our DFT code's and VASP's mean charges of an element differed by 0.01 e in the median, and by about 0.3 e at most, in perchlorates, where our DFT code's match a calculation with all the electrons."}, "notes": ["Sites are numbered by element in the order of the structure's list, and are given only where an element's atoms differ by 0.05 e or more.", "A Bader charge is not an oxidation state: in a salt it's usually smaller, and in an alloy it also counts how the atoms share the space.", "Our own script averages the atoms' charges, and gives any maximum of the density on a bond between two like atoms of a non-metal or metalloid to those atoms.", "Electrons between the atoms, as in an electride, count as an atom's unless the density has a maximum there.", "The remaining notes are on the crystal's structure and ground state.", "r²SCAN puts the magnetic metals Cr, Fe and Co too low in energy beside many of their compounds, so one that has been made can seem unstable, most of all where that element is among its competing phases.", "r²SCAN can give a metal moments that are too large, or that the real one lacks, and can choose the wrong order."], "caution": "The crystal's structure or ground state is in some doubt; see the notes after the results.", "structure": {"cell": {"a": 6.276, "b": 4.028, "c": 10.891, "beta": 114.41}, "sites": [["Mn", "2e", -0.0262, 0.25, 0.4152], ["Fe", "2e", 0.0843, 0.25, 0.739], ["Fe", "2e", 0.2971, 0.25, 0.3277], ["Fe", "2e", 0.5016, 0.25, 0.9395], ["Fe", "2e", 0.6979, 0.25, 0.5408], ["Fe", "2e", 0.7659, 0.25, 0.8197], ["Fe", "2e", 0.9, 0.25, 0.136], ["Al", "2e", 0.1709, 0.25, 0.0144], ["Al", "2e", 0.3659, 0.25, 0.6135], ["Al", "2e", 0.5789, 0.25, 0.2119]], "relaxed_in": "r²SCAN", "starting_structure": "a calculated one from the Alexandria database"}, "values": {"mean_charges_e": {"Mn": -0.05, "Fe": -0.53, "Al": 1.08}, "charges_of_unlike_sites_e": {"Fe1": -0.25, "Fe2": -0.32, "Fe3": -0.76, "Fe4": -0.56, "Fe5": -0.55, "Fe6": -0.74, "Al1": 1.24, "Al2": 1.01, "Al3": 0.97}, "mean_basin_volumes_Å3": {"Mn": 13.2, "Fe": 14.1, "Al": 9.2}}, "ground_state": {"method": "r²SCAN", "program": "our DFT code", "energy_above_hull_meV_per_atom": 69, "magnetic_order": "ferromagnetic"}, "notes_on_the_results": {"notes": ["The remaining notes are on the crystal's structure and ground state.", "The crystal's relaxation moved far from the starting structure."]}, "run_times": {"this_property": ["Our DFT code, r²SCAN single point with Bader charges (20 atoms, 336 k-points, spin-polarised): 1.9 min on 16 vCPUs (AMD EPYC)."]}}